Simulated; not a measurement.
{"formula": "SnGeO4", "space_group": "Cmmm", "property": "point defect", "of": {"defect": "Sb on Ge's site"}, "method": {"name": "HSE06 supercell at one k-point, with the atoms held where r²SCAN left them after a search in PBEsol, and corrected for its size", "program": "VASP 6.6.1, with our DFT code for the band gap and the permittivities, and pydefect 0.10.1 for the correction", "known_error": "Twenty donors' levels were 0.13 eV from measured ones on average, but the eight deeper than 0.1 eV were 0.3 off and the worst 1.2."}, "notes": ["Charges from +1 to −1 were calculated, in a supercell of 78 atoms whose images lie 9.7 Å apart. There, at one mean-value k-point, away from Γ, VASP relaxed nine defect structures with PBEsol, and then, with r²SCAN, the best at each charge that the defect held. A relaxation stops, often at its first step in the second functional, once it is predicted to gain under 4 meV more in the first or 8 meV in the second, and that gain is counted. One that runs out of steps may have up to 50 meV left. The size correction (after Kumagai and Oba) uses a static permittivity of 11.7 to 13.8 by axis.", "Only the nearest neighbours are listed, so longer bonds may be left out.", "The remaining notes are on the crystal's structure and ground state.", "The gap of an oxide of Zn, Cd, In or tetravalent Sn in r²SCAN is often half the real one."], "caution": "Some of these results are doubtful; see the notes after them.", "structure": {"cell": {"a": 6.428, "b": 6.545, "c": 3.043}, "sites": [["Sn", "2a", 0, 0, 0], ["Ge", "2c", 0.5, 0, 0.5], ["O", "4h", 0.2084, 0, 0.5], ["O", "4i", 0, 0.3166, 0]], "relaxed_in": "r²SCAN", "starting_structure": "a calculated one from the Open Quantum Materials Database"}, "values": {"host_band_gap_eV": 2.97, "stable_charges": [1, 0], "transition_levels": [{"charges": "+1/0", "above_valence_band_eV": 2.95, "below_conduction_band_eV": 0.02, "kind": "shallow donor"}]}, "ground_state": {"method": "r²SCAN", "program": "our DFT code", "energy_above_hull_meV_per_atom": 51, "magnetic_order": "none"}, "notes_on_the_results": {"notes": ["VASP then ran HSE06 on two of the defect's structures and on the perfect cell, with the atoms held. Those are the states that were stable in r²SCAN or might become so, and the hybrid hasn't tested any other charge. The valence-band top is the perfect cell's highest level, moved by r²SCAN's step from its k-point to the true top, and the gap of 3.0 eV is HSE06's by our DFT code. These values leave out spin–orbit coupling, which hardly changes the ground state's gap.", "As the Fermi level rises through the gap, the defect's charge goes from +1 to 0. (+1/0) is shallow: no deeper state of its electron was found, and a hydrogen-like model with a calculated band mass of 0.23 free-electron masses binds it by roughly 0.02 eV. No negative state was found to be stable in the gap.", "Counting from the valence-band top, the study from r²SCAN's energies, in the same gap, has (+1/0) shallow, about 0.02 eV from the conduction-band bottom by a hydrogen-like model.", "At a charge of +1, it has 6 O at 1.95 to 2.00 Å, where Ge had 6 O at 1.87 to 1.94 Å.", "In HSE06 some of the charge is in a band at a charge of 0, so that state is left out.", "At a charge of −1 the extra electrons spread widely from each of the search's usual starting structures that settled in PBEsol, whose conduction band lies too low. So four distorted starting structures were relaxed again at a k-point where that band lies 1.05 eV higher. The lowest structure that kept those electrons localised was relaxed in r²SCAN at the usual k-point, but gave no such state there. A DX centre isn't ruled out.", "These further numbers aren't settled. A state at a charge of 0 isn't counted, since some of the charge is in a band. If it is counted, then by HSE06's own states, at +1 and 0, (+1/0) lies 0.81 eV inside the conduction band. The energy of so spread an electron depends on the cell. At its one k-point, the perfect crystal's lowest empty level lies 1.18 eV above the conduction-band bottom, and the electron gains up to 0.16 eV by exchange with itself.", "A shallow level's depth isn't the hybrid's own, since the model takes its mass and permittivity from the study in r²SCAN. HSE06 often makes so wide a gap too narrow, by a few tenths of an eV or, in the widest, by over 2 eV, so levels may lie further from one edge or both than is given, and one just inside the true gap may be missed."]}, "run_times": {"this_property": ["Our DFT code, r²SCAN single point (6 atoms, 128 k-points): 4 s on 4 vCPUs (Intel Xeon 6975P-C).", "Our DFT code, HSE06 single point (6 atoms, 128 k-points): 8 s on 16 vCPUs (Intel Xeon).", "Our DFT code, r²SCAN single point with band energies (6 atoms, 432 k-points, bands at 4 k-points): 6 s on 4 vCPUs (Intel Xeon 6975P-C).", "Our DFT code, r²SCAN DFPT Γ-point phonons, permittivity and Born charges with their ground state (6 atoms, 216 k-points, further k-points of its own for the field's response): 48 s on 4 vCPUs (Intel Xeon 6975P-C).", "pydefect, finite-size charge corrections, 13 runs: 1 to 3 s each on 4 vCPUs (AMD EPYC), summing to 26 s.", "Its runs, timed or not, include those on the perfect crystal, and the semilocal search for the defect's structures."]}}